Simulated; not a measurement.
{"reaction": "SiH3(CF3) → SiH2 + CHF3", "what": "Reductive elimination of H–CF3 from (trifluoromethyl)silane, in the gas", "ligands": {"CF3": "trifluoromethyl"}, "about": "Each species is calculated as one uncharged molecule in vacuum, in its lowest form found, whatever its form in a real solid, liquid or vapour. Molecules are chosen to fill series, and some have never been made.", "series": ["Reductive elimination of H–CF3 from MH3(CF3), in the gas", "Reductive elimination of H–X from SiH3X, in the gas"], "method": {"program": "The DFT code, in Gaussian basis sets, with all electrons and scalar relativity (X2C).", "structures": "Shapes, conformers and spins were searched with the learned potential OrbMol-v2. The lowest few of each spin were then relaxed in PBE0-D3(BJ), which also gave the harmonic vibrations. That used x2c-TZVPPall on C and H, and the energies' basis on other atoms.", "energies": "Single points on those structures, each with a search for lower electronic states, in x2c-TZVPPall (quadruple zeta from K on) with added diffuse functions, and with no counterpoise correction. Open shells are unrestricted, and so is a singlet where that lowers it. Each species has the spin that is lowest in ωB97M-V, which is the main method. ωB97M(2) is a double hybrid.", "CCSD(T)": "On restricted Hartree–Fock orbitals, in x2c-TZVPPall, plus MP2's change on going to x2c-QZVPPall with added diffuse functions. Hf to Hg instead have cc-pwCVTZ-PP and cc-pwCVQZ-PP, with core potentials. The valence is correlated, with any shells just under it, and the rest is frozen. It isn't extrapolated to a complete basis.", "thermal_terms": "An ideal gas at 1 bar, of rigid rotors with PBE0-D3(BJ)'s unscaled harmonic vibrations. The entropy of modes under about 100 cm⁻¹ is damped by Grimme's formula. Only one conformer counts, so entropies and free energies of floppy molecules are rough. All the methods share these terms, and the spin–orbit shift.", "charges_and_bond_orders": "Intrinsic charges and spin populations come from the DFT code's own form of intrinsic atomic orbitals, and bond orders are Wiberg–Mayer indices in similar orbitals.", "spin_orbit_coupling": "Only degenerate radicals' first-order lowering is counted, from their PBE0 orbitals, or for a free atom from the DFT code's built-in PBE atom."}, "check_against_measurements": "On 16 measured enthalpies of reductive elimination (of H2, CH4, SiH4 or a halogen, mostly from groups 13 and 14), ωB97M-V is off by a mean of 11 kJ/mol (3.7%), and passes the marks that were set beforehand. Its changes between like molecules are 14% off, and 16 of the 16 clear ones have the right sign. The other methods' mean errors are PBE0-D3(BJ) 2.6% on 17, r²SCAN-D4 5.1% on 17, ωB97M(2) 2.3%, CCSD(T) 2.1% on 17. Cases that the two ωB97M functionals were probably fitted to don't count for those.", "check_of_the_search": "Of 139 random reactions that were searched again, with 2.5 times the effort and other random starts, 0 of 263 species and 2 of 32 saddles came out over 4 kJ/mol lower. The largest fall in a barrier was 41 kJ/mol (13%). The reaction enthalpies moved by a mean of 0.1 kJ/mol (0.04%). That leaves out 1 whose repeat hadn't ended.", "products_less_reactants": {"enthalpy_at_298_K_kJ_per_mol": {"ωB97M-V": 199.0, "PBE0-D3(BJ)": 209.3, "r²SCAN-D4": 221.2, "ωB97M(2)": 201.4, "CCSD(T)": 195.6}, "agreement": "The 5 values agree on its sign. They span 26 kJ/mol, or 13% of ωB97M-V's.", "its_parts_kJ_per_mol": {"ωB97M-V electronic energy": 200.1, "spin–orbit shift": 0.0, "PBE0-D3(BJ) zero-point energy": -4.6, "heating to 298 K": 3.4}, "PBE0-D3(BJ)_entropy_at_298_K_J_per_mol_K": 154, "ωB97M-V_Gibbs_energy_at_1_bar_kJ_per_mol": {"298 K": 153, "500 K": 122, "700 K": 93}, "D3(BJ)_dispersion's_part_of_PBE0's_value_kJ_per_mol": 5.2}, "barrier": {"path": "One step, in the reactant's spin, in which a hydrogen moves from the centre to the ligand, which leaves. No other mechanism was searched, and one may be faster.", "search": "It's the lowest found in 16 tries with the learned potential OrbMol-v2, refined in PBE0-D3(BJ). It was followed downhill to both sides in PBE0-D3(BJ) too.", "check_against_measurements": "A check on 9 measured activation energies (of β-hydride elimination from alkyls of B, Al and Ga, and of the decay of SiH4, Si2H6 and GeH4) missed its marks, as only 5 gave a saddle in PBE0. With ωB97M-V added for such saddles, 9 of the same cases give one, and ωB97M-V is off by a mean of 10 kJ/mol (6.3%), and most on Si2H6, whose saddle lies under its products. Its changes between like molecules are 83% off, and too few are clear for a verdict.", "from_the_separate_reactants_to_the_saddle_without_tunnelling": {"enthalpy_at_298_K_kJ_per_mol": {"ωB97M-V": 304.0, "PBE0-D3(BJ)": 289.0, "r²SCAN-D4": 279.9, "ωB97M(2)": 310.9, "CCSD(T)": 302.5}, "agreement": "The 5 values agree on its sign. They span 31 kJ/mol, or 10% of ωB97M-V's.", "its_parts_kJ_per_mol": {"ωB97M-V electronic energy": 310.8, "spin–orbit shift": 0.0, "PBE0-D3(BJ) zero-point energy": -6.8, "heating to 298 K": 0.0}, "PBE0-D3(BJ)_entropy_at_298_K_J_per_mol_K": 11, "ωB97M-V_Gibbs_energy_at_1_bar_kJ_per_mol": {"298 K": 301, "500 K": 299, "700 K": 299}, "D3(BJ)_dispersion's_part_of_PBE0's_value_kJ_per_mol": -0.7}, "saddle_in_PBE0-D3(BJ)": {"imaginary_wavenumber_cm⁻¹": 1030, "breaking": [{"bond": "Si–H", "length_Å": 1.529, "order": 0.63}, {"bond": "Si–C", "length_Å": 2.402, "order": 0.59}], "forming": [{"bond": "C–H", "length_Å": 1.486, "order": 0.3}], "moving_hydrogen's_intrinsic_charge_e": 0.04, "centre's_intrinsic_charge_e": 0.2, "atoms_Å": "Si 0.000 0.000 0.000; H -0.398 -1.219 -0.834; H 0.182 1.069 -1.027; H 1.390 -0.327 0.440; F 1.801 -0.782 -2.225; C 0.672 -1.370 -1.856; F 0.950 -2.632 -1.544; F -0.159 -1.350 -2.893"}}, "rates": {"method": "Transition-state theory for this one path, with no tunnelling or recrossing. It's capped where the step or its reverse would outrun the collisions of hard spheres 5 Å across. It's the forward rate alone, in the high-pressure limit, so a small molecule at a reactor's pressure can be far slower, and a surface far faster. The rates aren't checked against measurements, and an error of 10 kJ/mol changes one 8-fold at 300 °C. The methods share their entropies, whose error can be tenfold too, and isn't in the spread.", "200 °C": {"log10_of_the_rate_per_s": {"ωB97M-V": -20.1, "PBE0-D3(BJ)": -18.4, "r²SCAN-D4": -17.4, "ωB97M(2)": -20.8, "CCSD(T)": -19.9}, "spread_across_methods_in_powers_of_ten": 3.4, "in_ωB97M-V": {"set_by": "the saddle", "ΔH_kJ_per_mol": 303, "log10_of_the_prefactor_of_exp(−ΔH/RT)_per_s": 13.4}}, "300 °C": {"log10_of_the_rate_per_s": {"ωB97M-V": -14.2, "PBE0-D3(BJ)": -12.8, "r²SCAN-D4": -12.0, "ωB97M(2)": -14.8, "CCSD(T)": -14.0}, "spread_across_methods_in_powers_of_ten": 2.8, "in_ωB97M-V": {"set_by": "the saddle", "ΔH_kJ_per_mol": 303, "log10_of_the_prefactor_of_exp(−ΔH/RT)_per_s": 13.4}}, "400 °C": {"log10_of_the_rate_per_s": {"ωB97M-V": -10.0, "PBE0-D3(BJ)": -8.9, "r²SCAN-D4": -8.2, "ωB97M(2)": -10.6, "CCSD(T)": -9.9}, "spread_across_methods_in_powers_of_ten": 2.4, "in_ωB97M-V": {"set_by": "the saddle", "ΔH_kJ_per_mol": 302, "log10_of_the_prefactor_of_exp(−ΔH/RT)_per_s": 13.4}}}, "species": [{"species": "SiH3(CF3)", "name": "(trifluoromethyl)silane", "formula": "CH3F3Si", "spin": "singlet", "starts_relaxed": {"by the learned potential": 16, "by DFT, until clearly higher": 3}, "in_PBE0-D3(BJ)": {"bonds_to_the_centre": [{"ligand": "H", "count": 3, "distances_Å": {"Si–H": 1.479}, "bond_order": 0.97, "relaxed_force_constant_N_per_m": 293, "ligand's_intrinsic_charge_e": -0.1}, {"ligand": "CF3", "count": 1, "distances_Å": {"Si–C": 1.933}, "bond_order": 0.84, "relaxed_force_constant_N_per_m": 256, "ligand's_intrinsic_charge_e": -0.28}], "angles_degrees": {"C–Si–H": [107], "H–Si–H": [112]}, "centre's_charge_e": {"intrinsic": 0.59, "Bader": 2.71}, "dipole_moment_D": 2.19, "highest_filled_level_eV": -9.66, "orbital_gap_eV": 9.44, "zero_point_energy_kJ_per_mol": 101.7, "entropy_at_298_K_J_per_mol_K": 313, "strongest_harmonic_infrared_bands_[cm⁻¹,km/mol]": [[638, 72], [890, 219], [1129, 443], [1226, 139], [2269, 149]], "atoms_Å": "Si 0.000 0.000 0.000; H -1.256 -0.629 0.462; H -0.225 1.383 -0.474; H 1.053 -0.057 1.037; F 1.779 -0.533 -2.011; C 0.631 -1.026 -1.512; F 0.868 -2.310 -1.185; F -0.260 -1.039 -2.520"}}, {"species": "SiH2", "name": "silylene", "formula": "H2Si", "spin": "singlet", "spins_tried": ["singlet", "triplet"], "starts_relaxed": {"by the learned potential": 14, "by DFT, until clearly higher": 6}, "in_PBE0-D3(BJ)": {"bonds_to_the_centre": [{"ligand": "H", "count": 2, "distances_Å": {"Si–H": 1.525}, "bond_order": 0.98, "relaxed_force_constant_N_per_m": 239, "ligand's_intrinsic_charge_e": -0.12}], "angles_degrees": {"H–Si–H": [91]}, "centre's_charge_e": {"intrinsic": 0.23, "Bader": 1.36}, "dipole_moment_D": 0.16, "highest_filled_level_eV": -6.89, "orbital_gap_eV": 3.77, "zero_point_energy_kJ_per_mol": 30.5, "entropy_at_298_K_J_per_mol_K": 208, "strongest_harmonic_infrared_bands_[cm⁻¹,km/mol]": [[1009, 74], [2042, 479]], "atoms_Å": "Si 0.000 0.000 0.000; H -1.239 -0.856 0.246; H 0.580 -1.053 -0.939"}}, {"species": "CHF3", "name": "trifluoromethane", "formula": "CHF3", "smiles": "FC(F)F", "spin": "singlet"}], "run_times": ["search over shapes, conformers and spins, with the learned potential OrbMol-v2, 3 runs (3 to 8 atoms): 11 to 20 s each on 4 vCPUs (AMD EPYC).", "PBE0-D3(BJ) relaxations and vibrations, in the DFT code, 3 runs (3 to 8 atoms): 23 to 60 s each on 4 vCPUs (AMD EPYC, Intel Xeon).", "single points in four functionals, with PBE0's charges and bond orders, in the DFT code, 4 runs (3 to 8 atoms): 11 to 36 s each on 4 vCPUs (AMD EPYC).", "CCSD(T) in a triple-zeta basis, and MP2 in a quadruple-zeta one, in the DFT code, 2 runs (8 atoms): 25 to 27 s each on 8 vCPUs (AMD EPYC).", "CCSD(T) in a triple-zeta basis, and MP2 in a quadruple-zeta one, in the DFT code, 2 runs (3 to 5 atoms): 5 to 17 s each on 4 vCPUs (AMD EPYC).", "search for the saddle point, with the learned potential OrbMol-v2 (8 atoms): 82 s on 4 vCPUs (AMD EPYC).", "PBE0-D3(BJ) saddle search and vibrations, in the DFT code (8 atoms): 105 s on 4 vCPUs (AMD EPYC)."]}